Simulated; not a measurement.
{"formula": "Ca2PtCuAl4", "space_group": "Amm2", "property": "relaxed structure and formation energy", "method": {"name": "r²SCAN", "program": "dft", "known_error": "On alloys and other crystals with few anions or none in our tests, it missed measured formation enthalpies by 0.05 eV per atom and volumes by 1.5% on average. Its competing phases and elements may have used one too. Put on one zero, their energies agreed within 0.13 meV per atom in nine of ten, but about one magnetic run in fifty ended in another state."}, "notes": ["A learned potential took the relaxation's first steps, and DFT finished it. No distortion of lower symmetry was looked for, except any that an order of spins or orbitals brings, so the crystal may be unstable against one.", "The values with spin–orbit coupling rest on a further run, with no atom moved. All the others leave it out.", "The hull is built from a list of measured and predicted phases of these elements, in the same method. Most of those were relaxed by a learned potential and then loosely by DFT, which in a few left the potential's cell as it was.", "In our tests the cohesive energies of 22 transition metals missed by 0.4 eV per atom on average, and a compound carries its elements' errors in proportion.", "The states at the Fermi level are averaged over about 0.1 eV.", "A label such as Ca1 counts that element's sites, in the structure's order.", "The formation energy is relative to fcc Ca, fcc Pt, fcc Cu and fcc Al.", "Our list of phases has no other structure of this formula, so none was compared."], "structure": {"cell": {"a": 7.14, "b": 4.15, "c": 10.538}, "sites": [["Ca", "2a", 0, 0, 0], ["Ca", "2b", 0.5, 0, 0.1132], ["Pt", "2a", 0, 0, 0.2759], ["Cu", "2b", 0.5, 0, 0.8373], ["Al", "4c", 0.1956, 0, 0.7216], ["Al", "4c", 0.3103, 0, 0.3951]], "relaxed_in": "r²SCAN", "before_relaxation": {"source": "a calculated one from the Open Quantum Materials Database", "space_group": "Amm2", "cell": {"a": 7.166, "b": 4.179, "c": 10.445}, "sites": [["Ca", "2a", 0, 0, 0], ["Ca", "2b", 0.5, 0, 0.1168], ["Pt", "2a", 0, 0, 0.2778], ["Cu", "2b", 0.5, 0, 0.8392], ["Al", "4c", 0.1961, 0, 0.7189], ["Al", "4c", 0.309, 0, 0.4012]]}}, "values": {"formation_energy_eV_per_atom": -0.645, "energy_above_hull_meV_per_atom": 3, "cohesive_energy_eV_per_atom": 4.16, "band_gap_eV": 0.0, "states_at_fermi_level_per_eV_per_atom": 0.39, "unenhanced_sommerfeld_coefficient_mJ_per_K2_per_mol_of_atoms": 0.93, "density_g_per_cm3": 4.75, "volume_Å3_per_atom": 19.52, "magnetic_order": "none", "formation_energy_with_spin_orbit_eV_per_atom": -0.642, "band_gap_with_spin_orbit_eV": 0.0, "states_at_fermi_level_with_spin_orbit_per_eV_per_atom": 0.39, "dimensions_of_bonding": 3, "is_polar": true, "nearest_neighbours_Å": {"Cu–Al": 2.49, "Pt–Al": 2.55, "Ca–Cu": 2.91, "Ca–Pt": 2.91}, "neighbours": {"Ca1": "3 Pt (1 at 2.91 and 2 at 3.14 Å), 10 Al (4 at 3.23, 2 at 3.25 and 4 at 3.42 Å) and 2 Ca at 3.76 Å", "Ca2": "3 Cu (1 at 2.91 and 2 at 3.14 Å), 10 Al (4 at 3.21, 2 at 3.26 and 4 at 3.38 Å) and 2 Ca at 3.76 Å", "Pt": "6 Al (2 at 2.55 and 4 at 2.57 Å) and 3 Ca (1 at 2.91 and 2 at 3.14 Å)", "Cu": "6 Al (2 at 2.49 and 4 at 2.55 Å) and 3 Ca (1 at 2.91 and 2 at 3.14 Å)", "Al1": "1 Cu at 2.49 Å, 2 Pt at 2.57 Å, 3 Al (1 at 2.79 and 2 at 2.88 Å) and 5 Ca (2 at 3.21, 1 at 3.25 and 2 at 3.42 Å)", "Al2": "1 Pt at 2.55 Å, 2 Cu at 2.55 Å, 3 Al (1 at 2.71 and 2 at 2.88 Å) and 5 Ca (2 at 3.23, 1 at 3.26 and 2 at 3.38 Å)"}, "lowest_mixture_of_other_formulas": [{"formula": "Ca2PtAl3", "space_group": "P6_3/mmc", "share_of_atoms": 0.589, "formation_energy_eV_per_atom": -0.747, "structure_is_from": "Alexandria"}, {"formula": "CaCu6Al5", "space_group": "Fddd", "share_of_atoms": 0.214, "formation_energy_eV_per_atom": -0.342, "structure_is_by_analogy": true}, {"formula": "Ca2Pt3Al9", "space_group": "Cmcm", "share_of_atoms": 0.125, "formation_energy_eV_per_atom": -0.869}, {"formula": "CaCuAl2", "space_group": "Cmcm", "share_of_atoms": 0.071, "formation_energy_eV_per_atom": -0.362, "structure_is_by_analogy": true}], "energy_above_that_mixture_meV_per_atom": 3}, "notes_on_the_results": {"notes": ["No moments survive from a start with parallel spins."]}, "run_times": {"relaxation_and_ground_state": ["The learned potential PET-MAD, first guess at the structure, which DFT may not use (8 atoms): 13 s on 4 vCPUs (AMD EPYC).", "r²SCAN single point, 4 runs (8 atoms): from 12 s (72 k-points, spin-polarised) to 28 s (240 k-points, spin-polarised, light settings) on 4 vCPUs (AMD EPYC), summing to 77 s.", "r²SCAN relaxation, 2 runs (8 atoms): 11 s (240 k-points, 5 steps) and 14 s (576 k-points, 3 steps) on 16 vCPUs (AMD EPYC).", "r²SCAN single point with band energies (8 atoms, 288 k-points, bands at 244 k-points): 16 s on 16 vCPUs (AMD EPYC).", "r²SCAN single point with density of states (8 atoms, 108 k-points, 864-point k-mesh for the density of states): 26 s on 4 vCPUs (AMD EPYC).", "r²SCAN+SOC single point with density of states (8 atoms, 108 k-points, 864-point k-mesh for the density of states): 32 s on 16 vCPUs (AMD EPYC).", "Together these used 27 vCPU-minutes."]}}